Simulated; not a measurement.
{"formula": "CaBiO2F", "space_group": "P2_1/m", "property": "electronic permittivity and Born charges", "method": {"name": "HSE06 perturbation theory, with the ions held, on the structure from r²SCAN", "program": "dft", "known_error": "In our tests of HSE06 on 19 crystals without moments, the electronic permittivity was typically 2% from the measured one, and at worst 35% too low."}, "notes": ["The indices and the reflectance, at normal incidence, hold well below the gap and above the vibrations, and the polarisability is by Clausius and Mossotti's relation. A single permittivity is a mean over directions, and the single index and the reflectance follow from the mean electronic permittivity. The principal indices are listed lowest first, and the birefringence is their spread.", "Tensors have x along a and y in the plane of a and b, and a Born tensor is that of the atom at its site's listed position, with a row for each direction of the field. An element's sites are numbered in the structure's order.", "The structure's stability wasn't tested in HSE06.", "The values leave out spin–orbit coupling.", "The remaining notes are on the crystal's structure and ground state.", "With spin–orbit coupling a gap in r²SCAN is usually too narrow, so it needn't be nearer the real one than the gap without."], "values": {"electronic_permittivity": 3.62, "refractive_index": 1.9, "principal_refractive_indices": [1.794, 1.932, 1.975], "birefringence": 0.182, "reflectance_below_the_gap": 0.097, "electronic_polarisability_Å3_per_formula_unit": 9.37, "electronic_permittivity_tensor": [[3.68, 0, -0.16], [0, 3.9, 0], [-0.16, 0, 3.27]], "born_charges_e": [{"site": "Ca", "mean": 2.43, "tensor": [[2.3, 0, -0.17], [0, 2.35, 0], [-0.13, 0, 2.64]]}, {"site": "Bi", "mean": 3.43, "tensor": [[2.92, 0, -0.45], [0, 4.29, 0], [-0.52, 0, 3.07]]}, {"site": "O1", "mean": -2.52, "tensor": [[-2.59, 0, 0.34], [0, -3.8, 0], [0.58, 0, -1.15]]}, {"site": "O2", "mean": -2.02, "tensor": [[-1.31, 0, 0.37], [0, -1.74, 0], [0.17, 0, -3.0]]}, {"site": "F", "mean": -1.32, "tensor": [[-1.32, 0, -0.1], [0, -1.09, 0], [-0.1, 0, -1.55]]}]}, "structure": {"cell": {"a": 6.124, "b": 3.955, "c": 7.905, "beta": 118.42}, "sites": [["Ca", "2e", 0.2131, 0.25, 0.4583], ["Bi", "2e", 0.2148, 0.25, 0.9563], ["O", "2e", 0.9637, 0.25, 0.0864], ["O", "2e", 1.0362, 0.25, 0.6611], ["F", "2e", 0.5271, 0.25, 0.3781]], "relaxed_in": "r²SCAN", "starting_structure": "a calculated one from the Open Quantum Materials Database"}, "ground_state": {"method": "r²SCAN", "program": "dft", "energy_above_hull_meV_per_atom": 51, "magnetic_order": "none"}, "notes_on_the_results": {"notes": ["The remaining notes are on the crystal's structure and ground state.", "Without spin–orbit coupling, a wide gap in r²SCAN of an oxide of Bi is typically within about 10% of the measured edge of absorption."]}, "run_times": {"this_property": ["HSE06 single point (10 atoms, 18 k-points): 7 s on 16 vCPUs (Intel Xeon).", "HSE06 DFPT permittivity and Born charges with their ground state (10 atoms, 18 k-points, further k-points of its own for the field's response): 55 s on 16 vCPUs (AMD EPYC).", "Together these used 17 vCPU-minutes."]}}